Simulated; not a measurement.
{"formula": "BaAuZn2", "space_group": "Cmcm", "property": "Bader charges", "method": {"name": "r²SCAN, with Bader's analysis of the density", "program": "our DFT code", "known_error": "In our tests on over 100 crystals, our DFT code's and VASP's mean charges of an element differed by 0.01 e in the median, and by about 0.3 e at most, in perchlorates, where our DFT code's match a calculation with all the electrons."}, "notes": ["A Bader charge is not an oxidation state: in a salt it's usually smaller, and in an alloy it also counts how the atoms share the space.", "Our own script averages the atoms' charges, and gives any maximum of the density on a bond between two like atoms of a non-metal or metalloid to those atoms.", "Electrons between the atoms, as in an electride, count as an atom's unless the density has a maximum there.", "The values leave out spin–orbit coupling."], "values": {"mean_charges_e": {"Ba": 1.23, "Au": -1.14, "Zn": -0.04}, "mean_basin_volumes_Å3": {"Ba": 29.2, "Au": 26.9, "Zn": 21.3}}, "structure": {"cell": {"a": 4.3, "b": 11.826, "c": 7.769}, "sites": [["Ba", "4c", 0, 0.0463, 0.25], ["Au", "4c", 0, 0.7735, 0.25], ["Zn", "8f", 0, 0.3191, 0.0614]], "relaxed_in": "r²SCAN", "starting_structure": "a calculated one from the Alexandria database"}, "ground_state": {"method": "r²SCAN", "program": "our DFT code", "energy_above_hull_meV_per_atom": 58, "magnetic_order": "none"}, "run_times": {"this_property": ["Our DFT code, r²SCAN single point with Bader charges (8 atoms, 540 k-points): 34 s on 4 vCPUs (Intel Xeon)."]}}